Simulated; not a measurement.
{"formula": "Cr2MnSnN", "space_group": "P4/mmm", "property": "plasma frequency and Fermi velocity", "method": {"name": "r²SCAN", "program": "The DFT code and BoltzTraP2 26.3.1", "known_error": "In our tests on 28 metals, its plasma frequencies missed the measured ones by 13% in the median and were mostly too high, most of all in the magnets Fe and FeSn, at 1.7 and 2.6 times the measured."}, "notes": ["BoltzTraP2 interpolated the bands from 616 irreducible k-points. The sums over the Fermi surface are at 300 K, without spin–orbit coupling. The plasma frequency is Drude's, unscreened. All electrons are taken to have one mean free path λ, which isn't calculated. Correlations that make electrons heavier are left out.", "These are the figures of the magnetic order that is given, and can change much with that order.", "The remaining notes are on the crystal's structure and ground state.", "r²SCAN can give a metal moments that are too large, or that the real one lacks, and can choose the wrong order.", "r²SCAN's large moments on Cr made several metals' volumes over 5% too large in our tests.", "r²SCAN puts the magnetic metals Cr, Fe and Co too low in energy beside many of their compounds, so this crystal's energy above the hull may be too high."], "caution": "The crystal's structure or ground state is in some doubt; see the notes after the results.", "structure": {"cell": {"a": 4.135, "c": 4.065}, "sites": [["Cr", "2e", 0, 0.5, 0.5], ["Mn", "1a", 0, 0, 0], ["Sn", "1c", 0.5, 0.5, 0], ["N", "1b", 0, 0, 0.5]], "relaxed_in": "r²SCAN", "starting_structure": "a calculated one from the Alexandria database"}, "values": {"plasma_frequency_eV": 2.27, "rms_fermi_velocity_1e5_m_per_s": 2.59, "resistivity_times_mean_free_path_1e-16_ohm_m2": 27.2, "lowest_plasma_frequency_eV": 2.2, "highest_plasma_frequency_eV": 2.39, "resistivity_times_mean_free_path_along_best_axis_1e-16_ohm_m2": 26.8, "resistivity_times_mean_free_path_along_worst_axis_1e-16_ohm_m2": 28.0}, "ground_state": {"method": "r²SCAN", "program": "dft", "energy_above_hull_meV_per_atom": 84, "magnetic_order": "antiferromagnetic"}, "notes_on_the_results": {"notes": ["The plasma frequency is 2.20 eV in the ab plane and 2.39 along c, with a root mean square of 2.27. On their own k-mesh, these sums have 0.41 states per eV and atom at the Fermi level.", "The resistivity times λ is 26.8 × 10⁻¹⁶ Ω m² in the ab plane and 28.0 along c, with a harmonic mean of 27.2.", "The remaining notes are on the crystal's structure and ground state.", "In its magnetic order, a distortion strains the crystal by up to 0.5% and shifts atoms by up to 0.10 Å, which is averaged out in the structure that is given."]}, "run_times": {"this_property": ["r²SCAN single point with band energies, 5 runs (10 atoms, 648 k-points, spin-polarised): from 21 s (bands at 107 k-points) to 72 s (bands at 616 k-points) on 16 vCPUs, summing to 3.5 min.", "BoltzTraP2, band interpolation and Boltzmann transport, 3 runs (10 atoms, 12 bands): from 6 s (107 irreducible k-points) to 9 s (616 irreducible k-points) on 4 vCPUs (AMD EPYC), summing to 22 s.", "Together these used 57 vCPU-minutes."]}}